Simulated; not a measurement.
{"formula": "CaGa2Te4", "space_group": "Cccm", "property": "effective masses", "method": {"name": "r²SCAN+rVV10 without spin–orbit coupling or phonons, as the bare bands' conductivity masses, averaged over each edge's carriers at 300 K", "program": "The DFT code and BoltzTraP2 26.3.1", "known_error": "In our tests against HSE06 with spin–orbit coupling, r²SCAN's mean masses were 8% off for the electrons of 12 semiconductors and 13% off for the holes of nine, which were mostly too light."}, "notes": ["A carrier's mass is the harmonic mean over directions.", "The distance to the next band is the least at one k-point, among the states within 0.1 eV of the edge.", "Spin–orbit coupling on its heavy atoms can change the masses markedly.", "Spin–orbit coupling splits a degenerate valence top, and can make the holes' density-of-states mass lighter.", "Coordinates of k are in the reciprocal axes of the conventional cell.", "The remaining notes are on the crystal's structure and ground state.", "Without spin–orbit coupling, a narrow gap in r²SCAN+rVV10 of a compound of Sb, Te, Hg or Tl can be too wide as well as too narrow."], "structure": {"cell": {"a": 6.717, "b": 11.368, "c": 11.401}, "sites": [["Ca", "4a", 0, 0, 0.25], ["Ga", "8l", 0.0018, 0.2611, 0], ["Te", "8k", 0.25, 0.25, 0.1786], ["Te", "8l", 0.2323, 0.9277, 0]], "relaxed_in": "r²SCAN+rVV10", "starting_structure": "a calculated one, made by putting other elements into a structure from the Materials Project or the Crystallography Open Database and relaxing it with the learned potential PET-OMat"}, "values": {"electron_mass_mₑ": 0.24, "electron_masses_by_direction_mₑ": {"along a": 0.22, "along c": 0.24, "along b": 0.25}, "electron_density_of_states_mass_mₑ": 0.23, "effective_density_of_conduction_states_at_300_K_per_cm3": 2.8e+18, "conduction_bottom_at": "zone-boundary point k = (0, 1, 0)", "distance_to_the_next_conduction_band_eV": 1.4, "hole_mass_mₑ": 0.51, "hole_masses_by_direction_mₑ": {"along b": 0.35, "along a": 0.64, "along c": 0.71}, "hole_density_of_states_mass_mₑ": 0.95, "effective_density_of_valence_states_at_300_K_per_cm3": 2.3e+19, "valence_top_at": "zone-boundary point k = (0, 0, 0.5)", "distance_to_the_next_valence_band_eV": 0.0}, "ground_state": {"method": "r²SCAN+rVV10", "program": "dft", "energy_above_hull_meV_per_atom": 22, "magnetic_order": "none"}, "notes_on_the_results": {"notes": ["Two bands meet at the valence top."]}, "run_times": {"this_property": ["r²SCAN+rVV10 single point with band energies, 6 runs (14 atoms, 48 k-points): from 12 s (bands at 32 k-points) to 28 s (bands at 320 k-points) on 16 vCPUs (AMD EPYC), summing to 2.4 min.", "BoltzTraP2, band interpolation and Boltzmann transport (14 atoms, 5 bands, 642 irreducible k-points): 10 s on 4 vCPUs (Intel Xeon).", "Together these used 39 vCPU-minutes."]}}